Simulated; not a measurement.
{"formula": "Zr10Ga3Sb3", "space_group": "P-62m", "property": "optical response and colour of a metal", "method": {"name": "r²SCAN", "program": "dft", "known_error": "In our tests on 21 metals, its reflectance near 633 nm missed the measured one by 4 percentage points in the median, but by 19 to 28 in copper, TiN and AuAl₂, and in an earlier test by 38 in VN."}, "notes": ["The spectrum is that of independent particles, without local fields or spin–orbit coupling. The free electrons' damping isn't calculated, but taken as 0.1 eV. The transitions between bands are smeared by 0.1 eV, and their lifetimes, which would smooth peaks and dips, are left out.", "A reflectance is a flat surface's at normal incidence, and the colour is that of its mirror reflection in daylight. They and ε are means over polarisations. The film is free-standing and has that mean ε, and the sunlight is AM1.5G. The sphere is far smaller than the wavelength, and a value for a range is a mean over photon energy.", "The lowest plasmon is taken as the first energy at which ε₁ rises through zero with an ε₂ under 2, or under 5 if that zero is sharp. The strongest peak of energy loss can lie far higher. Over 8 eV ε₁ often grazes zero, so the plasmon can be many eV wide, and another zero could have counted. Its energy hasn't been tested against measurement."], "structure": {"cell": {"a": 8.319, "c": 5.71}, "sites": [["Zr", "3f", 0.2524, 0, 0], ["Zr", "3g", 0.7531, 0, 0.5], ["Zr", "4h", "1/3", "2/3", 0.2426], ["Ga", "3f", 0.6134, 0, 0], ["Sb", "3g", 0.3944, 0, 0.5]], "relaxed_in": "r²SCAN", "starting_structure": "a calculated one from the Materials Project"}, "values": {"unscreened_plasma_energy_of_free_electrons_eV": 2.46, "least_unscreened_plasma_energy_over_polarisations_eV": 2.14, "polarisation_of_plasmon_and_onset": "along c", "lowest_plasmon_eV": 16.85, "interband_onset_eV": null, "reflectance_percent": {"450 nm": 48, "550 nm": 52, "633 nm": 53, "650 nm": 52}, "permittivity_at_633_nm": {"ε1": 3.7, "ε2": 22}, "interband_ε2": {"0.5 eV": 41, "0.75 eV": 34, "1 eV": 27, "1.25 eV": 26, "1.5 eV": 26, "2 eV": 22, "3 eV": 10, "5 eV": 11}, "colour_CIELAB": {"L*": 78, "a*": -3, "b*": 5, "C*": 6}, "sunlight_absorbed_by_an_opaque_piece_percent": 47, "daylight_through_a_10_nm_film_percent": 22, "width_of_hyperbolic_range_eV": 0.0, "absorption_of_a_small_sphere_in_water_um2_per_um3": {"400 to 700 nm": 16, "700 to 1350 nm": 4.7}, "mean_interband_ε2_from_800_to_2500_nm": 30}, "ground_state": {"method": "r²SCAN", "program": "dft", "energy_above_hull_meV_per_atom": 23, "magnetic_order": "none"}, "notes_on_the_results": {"notes": ["The free electrons' plasma energy is 2.46 eV (2.1 across c and 3.0 along c). The plasmon is given for light polarised along c, where the crystal conducts best. That polarisation's ε₁ first rises through zero at 0.99 eV, but with an ε₂ of 28 that is too damped to count as a plasmon. The lowest zero that is sharp, or has little loss, is the plasmon at 16.85 eV.", "Up to 8 eV, the mean ε₂ of the transitions between bands has a local peak of 12 at 4.9 eV. For light polarised along c, the ε₂ of the transitions between bands is already over 1 at 0.3 eV, the lowest energy that is looked at, so no onset is given. A clear window, in which it stays under 1 just above the plasmon, is looked for only where the plasmon lies under 5 eV.", "At 633 nm, depending on the polarisation, it reflects 51% across c and 56% along c, a contrast of 6 points by the unrounded values.", "The absorption of a small sphere of it in water has no strong, clear peak between 0.5 and 5 eV, but rises to 41 μm² per μm³ by 5 eV. The sphere's plasmon needs ε₁ near −3.5 and a small ε₂.", "From 0.47 eV to 0.99 eV, ε₁ is negative for one polarisation and positive for another, and that is the widest of several such stretches. But to count as hyperbolic it has to be larger in size than ε₂ in both, and no such range is 0.05 eV wide. Within that stretch it comes nearest at 0.76 eV, where ε is 16 + 31i across c and −20 + 43i along c."]}, "run_times": {"this_property": ["r²SCAN single point with independent-particle optics (16 atoms, 216 k-points, 251 bands, k·p interpolation between the k-points): 3.0 min on 4 vCPUs (AMD EPYC)."]}}